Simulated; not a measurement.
{"formula": "La2Co2Zn3", "space_group": "C2/m", "property": "magnetic ground state among collinear orders", "method": {"name": "r²SCAN", "program": "dft", "known_error": "On metals of V to Ni other than oxides and halides in our tests, it told rightly whether a magnet has a net moment or is an antiferromagnet in 82 of 96, made strong magnets' net moments 14% too large on average, and gave moments to 13 of 22 that have no magnetic order. Its competing phases and elements may have used any of our builds. Put on one zero, their energies agreed within 0.13 meV per atom in nine of ten, but about one magnetic run in fifty ended in another state."}, "notes": ["The moments are spins alone, and a site's is that within a sphere whose radius is about 0.4 of its atom's shortest bond.", "r²SCAN puts the magnetic metals Cr, Fe and Co too low in energy beside many of their compounds, so one that has been made can seem unstable, most of all where that element is among its competing phases.", "Plain r²SCAN's moments in the antiferromagnetic metals that we tested were about right where the measured ones are large, but 1 to 2 μB too high where those are about 2 μB or less. Plain r²SCAN also gives moments, small or large, to many metals that have no magnetic order."], "caution": "Some of these results are doubtful; see the notes after them.", "values": {"magnetic_order": "antiferromagnetic", "kind_of_order_is_decided_in_this_method": true, "net_moment_μB_per_formula_unit": 0.0, "site_moments_μB": {"La": [0.12, -0.12], "Co": [1.47, -1.47]}, "list_of_orders": [{"order": "the ground state's order (spins opposed in none of the Co–Co pairs at 2.31 Å, none at 4.50 Å, all at 4.81 Å and all at 4.90 Å)", "energy_meV_per_magnetic_atom": -21}, {"order": "spins opposed in none of the Co–Co pairs at 2.31 Å, none at 4.50 Å, all at 4.81 Å and none at 4.90 Å", "energy_meV_per_magnetic_atom": -18.5}, {"order": "spins opposed in none of the Co–Co pairs at 2.31 Å, all at 4.50 Å, half at 4.81 Å and none at 4.90 Å", "energy_meV_per_magnetic_atom": -15.9}, {"order": "spins opposed in none of the Co–Co pairs at 2.31 Å, all at 4.50 Å, half at 4.81 Å and all at 4.90 Å", "energy_meV_per_magnetic_atom": -6.9}, {"order": "parallel spins", "energy_meV_per_magnetic_atom": 0}, {"order": "spins opposed in all of the Co–Co pairs at 2.31 Å, none at 4.50 Å, none at 4.81 Å and all at 4.90 Å", "energy_meV_per_magnetic_atom": 163}]}, "structure": {"cell": {"a": 9.904, "b": 4.511, "c": 6.475, "beta": 111.96}, "sites": [["La", "4i", 0.3789, 0, 0.6452], ["Co", "4i", 0.0783, 0, 0.6843], ["Zn", "2a", 0, 0, 0], ["Zn", "4i", 0.2789, 0, 0.1024]], "relaxed_in": "r²SCAN", "starting_structure": "a calculated one from the Alexandria database"}, "ground_state": {"method": "r²SCAN", "program": "dft", "energy_above_hull_meV_per_atom": 150}, "notes_on_the_results": {"notes": ["By their coarse meshes of k-points, the list's energies can be several meV off.", "Spins are parallel out to 4.51 Å, and opposed in all of the Co–Co pairs at 4.79 Å and in all at 4.88 Å. The spins form (001) layers 2.2 to 3.8 Å apart, two up and two down.", "This is the lowest state found from 13 collinear starts. The list's distances and energies, per Co, are from rougher runs with fewer k-points, on the structure relaxed from parallel spins. With the two compared states relaxed and with the full k-points, this state lies 26 meV per Co below parallel spins. The list leaves out further states, from +6.2 up."]}}